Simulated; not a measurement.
{"formula": "K2TiI4Cl2", "space_group": "C2/m", "property": "refractive index and optical absorption", "method": {"name": "r²SCAN+rVV10 by independent particles, moved to HSE06's gap, without excitons, local fields, phonons or spin–orbit coupling", "program": "dft", "known_error": "In our tests on 54 crystals with direct gaps over 1.2 eV, it missed the refractive index measured below the gap by 3% on average, while Abbe numbers were about a quarter too high, and absorption near the edge was often only half the measured."}, "notes": ["If p, d or f levels of I form a band edge, spin–orbit coupling mixes them, which can brighten a weak or forbidden transition, though not one that parity forbids, and can shrink the spread between polarisations.", "The onsets share the error of HSE06's gap. We have no test on such crystals, and in our tests on other compounds of early transition metals HSE06 was usually wider than the measured gap, mostly an edge of absorption, by 0.4 to 1.0 eV."], "caution": "Some of these results are doubtful; see the notes after them.", "values": {"refractive_index_at_long_wavelengths": 2.22, "electronic_permittivity": 4.91, "refractive_index_at_589_nm": 3.01, "refractive_index_at_589_nm_by_polarisation": {"nearly perpendicular to the bc plane": 2.35, "at 9° from c": 2.98, "along b": 3.57}, "birefringence_at_long_wavelengths": 0.211, "birefringence_at_589_nm": 1.214, "abbe_number": null, "onset_of_direct_absorption_at_1_per_μm_eV": 2.0, "onset_above_band_gap_eV": 0.27, "onset_of_direct_absorption_at_10_per_μm_eV": 2.17, "direct_absorption_at_589_nm_per_μm": 3.1, "efficiency_of_an_ideal_solar_cell_0.5_μm_thick_by_direct_absorption_percent": 21.1}, "structure": {"cell": {"a": 12.546, "b": 7.947, "c": 7.939, "beta": 129.29}, "sites": [["K", "4i", 0.2496, 0, 0.7935], ["Ti", "2a", 0, 0, 0], ["I", "8j", 0.031, 0.2466, 0.276], ["Cl", "4i", 0.2345, 0, 0.1891]], "relaxed_in": "r²SCAN+rVV10", "starting_structure": "a calculated one from the Alexandria database"}, "ground_state": {"method": "r²SCAN+rVV10", "program": "dft", "energy_above_hull_meV_per_atom": 4, "magnetic_order": "none"}, "notes_on_the_results": {"notes": ["Every transition is moved up by 0.77 eV, which makes the least direct gap 1.75 eV, as in HSE06. The band gap in HSE06 is 1.72 eV, and without phonons nothing is absorbed between the two.", "The transition across r²SCAN+rVV10's least direct gap, at Γ, is forbidden or nearly so: its Kane energy 2|p|²/m is under 0.01 eV. No transition at that point up to 3.0 eV higher has a mean Kane energy of 1 eV.", "Some polarisation reaches 1 per μm at 1.91 eV, and at 2.35 eV all of them do, a spread of 0.44 eV. The first polarisation lies along b and the last nearly perpendicular to the bc plane, 90° apart.", "Up to 9 eV, the mean ε₂, smoothed by 0.1 eV, has peaks of 4.6 at 2.3 eV, 4.3 at 2.7 eV, 4.5 at 3.9 eV and 4.9 at 8.0 eV.", "Light of 589 nm lies above the direct gap, so the index there is the real part of a complex one, which we haven't tested and which can change fast with the wavelength. The mean index doesn't rise from 656 nm to 486, where it is 2.61 and 2.47, so it has no Abbe number.", "Sunlight (AM1.5G) offers 21.8 mA/cm² above the band gap of 1.72 eV, of which a film 500 nm thick on a mirror, with no reflection at its front, absorbs 16.2. With only the radiative loss of a perfect absorber with that gap, a film's efficiency would be 21.1%.", "Spin–orbit coupling, which is left out, narrows the least direct gap by 0.05 eV, and may move the onsets by as much.", "The remaining notes are on the crystal's structure and ground state.", "At its size, the gap in r²SCAN+rVV10 is typically 20 to 40% too narrow, by our tests, and can be under half the real one."]}, "run_times": {"this_property": ["HSE06 single point with band energies (9 atoms, 60 k-points, bands at 8 k-points): 45 s on 16 vCPUs (Intel Xeon).", "r²SCAN+rVV10 single point with independent-particle optics (9 atoms, 5×5×5 k-mesh, 114 bands, k·p interpolation between the k-points): 1.7 min on 4 vCPUs (Intel Xeon).", "r²SCAN+rVV10 single point with independent-particle optics (9 atoms, 5×5×5 k-mesh, 1 k-point for the optics, 21 empty bands): 74 s on 4 vCPUs (Intel Xeon).", "Together these used 24 vCPU-minutes."]}}